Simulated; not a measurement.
{"formula": "TlAgFe2Br8", "space_group": "C2/m", "property": "refractive index and optical absorption", "method": {"name": "r²SCAN+U+rVV10 by independent particles, moved to HSE06's gap, without excitons, local fields, phonons or spin–orbit coupling", "program": "dft", "known_error": "We have no test on magnets, and in our tests on 54 other crystals with direct gaps over 1.2 eV, it missed the refractive index measured below the gap by 3% on average."}, "notes": ["In a magnet one shift for all transitions is crude, and those within an ion's own shell, which colour many such crystals, are missing. Its magnetic order, with its orbitals, has less symmetry than the given structure, and so adds to any difference between polarisations. Domains, or warmth, would average that part out. If p, d or f levels of Tl form a band edge, spin–orbit coupling mixes them, which can brighten a weak or forbidden transition, though not one that parity forbids.", "The onsets share the error of HSE06's gap. In our tests on 44 magnetic insulators of 3d metals, HSE06 missed the measured gap, mostly an edge of absorption, by 0.7 eV on average, and was usually too wide.", "The remaining notes are on the crystal's structure and ground state.", "In our tests on five chlorides and bromides, the gap in r²SCAN with a U was up to 1.5 eV too narrow.", "r²SCAN+U+rVV10 can choose the wrong magnetic order, or give one to a crystal that really has none."], "caution": "The crystal's structure or ground state is in some doubt; see the notes after the results.", "structure": {"cell": {"a": 10.716, "b": 7.677, "c": 9.462, "beta": 97.61}, "sites": [["Tl", "2a", 0, 0, 0], ["Ag", "2c", 0, 0, 0.5], ["Fe", "4i", 0.3937, 0, 0.7226], ["Br", "4i", 0.2581, 0, 0.5072], ["Br", "4i", 0.3053, 0, 0.9364], ["Br", "8j", 0.0267, 0.2525, 0.7227]], "relaxed_in": "r²SCAN+U+rVV10 (U = 2.5 eV on Fe)", "starting_structure": "a calculated one from the Alexandria database"}, "values": {"refractive_index_at_long_wavelengths": 2.07, "electronic_permittivity": 4.29, "refractive_index_at_589_nm": 2.33, "refractive_index_at_589_nm_by_polarisation": {"at 31° from c": 2.27, "at 51° from a": 2.35, "at 33° from b": 2.36}, "birefringence_at_long_wavelengths": 0.027, "birefringence_at_589_nm": 0.088, "abbe_number": null, "onset_of_direct_absorption_at_1_per_μm_eV": 2.35, "onset_above_band_gap_eV": 0.07, "onset_of_direct_absorption_at_10_per_μm_eV": 2.48, "direct_absorption_at_589_nm_per_μm": 0, "efficiency_of_an_ideal_solar_cell_0.5_μm_thick_by_direct_absorption_percent": 15.2}, "ground_state": {"method": "r²SCAN+U+rVV10", "program": "dft", "energy_above_hull_meV_per_atom": 40, "magnetic_order": "antiferromagnetic"}, "notes_on_the_results": {"notes": ["Every transition is moved up by 0.80 eV, which makes the least direct gap 2.29 eV, as in HSE06. That is also its band gap.", "The transition across r²SCAN+U+rVV10's least direct gap is forbidden or nearly so: its Kane energy 2|p|²/m is under 0.01 eV. No transition at that point up to 3.0 eV higher has a mean Kane energy of 1 eV.", "The polarisations' onsets lie close together: their spread, from where one reaches 1 per μm to where all do, is 0.07 eV.", "Up to 9 eV, the mean ε₂, smoothed by 0.1 eV, has peaks of 3.1 at 2.7 eV, 2.9 at 3.7 eV, 3.7 at 6.7 eV and 3.8 at 7.1 eV.", "The mean index rises by 0.3413 from 656 to 486 nm, for an Abbe number of 3.9, which doesn't count, since the crystal absorbs at or near those wavelengths.", "Sunlight (AM1.5G) offers 9.2 mA/cm² above the band gap of 2.29 eV, of which a film 500 nm thick on a mirror, with no reflection at its front, absorbs 8.3. With only the radiative loss of a perfect absorber with that gap, a film's efficiency would be 15.2%.", "The remaining notes are on the crystal's structure and ground state.", "In its magnetic order, a distortion shifts atoms by up to 0.02 Å, which is averaged out in the structure that is given."]}, "run_times": {"this_property": ["HSE06 single point with band energies (24 atoms, 12 k-points, bands at 4 k-points, spin-polarised): 89 s on 32 vCPUs (Intel Xeon).", "r²SCAN+U+rVV10 single point with independent-particle optics (24 atoms, 64 k-points, 273 bands, k·p interpolation between the k-points, spin-polarised): 3.2 min on 16 vCPUs (Intel Xeon).", "r²SCAN+U+rVV10 single point with independent-particle optics (24 atoms, 64 k-points, 1 k-point for the optics, 59 empty bands, spin-polarised): 2.2 min on 16 vCPUs (Intel Xeon).", "Together these used 2.2 vCPU-hours."]}}